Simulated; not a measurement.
{"formula": "Pr2SnS5", "space_group": "Pbam", "property": "infrared spectrum", "method": {"name": "r²SCAN, from the harmonic vibrations at Γ and the Born charges", "program": "our DFT code", "known_error": "In our tests of r²SCAN on 200 measured infrared and Raman lines of 41 crystals, half of the frequencies were within 1.6% and nine in ten within 7%, soft ones worst, but no intensity was compared with a measurement; none of those tests used our PAW files with 4f in the core."}, "notes": ["By symmetry, the optical modes are 6Ag + 6B1g + 3B2g + 3B3g, seen in Raman spectra alone; 4B1u + 9B2u + 9B3u, seen in infrared spectra alone; and 5Au, seen in neither.", "Only a few kinds of bond are examined in naming a mode's motion, so it may also stretch others.", "The lines are at their harmonic, transverse frequencies. Stability away from Γ wasn't calculated. Intensities are areas, averaged over directions and for a mole of the formula as it's written. A relative one has the largest as 100, and is null where symmetry forbids the line. Brackets give the direction of the field that is absorbed. Only the main shares of the kinetic energy are given.", "The values leave out spin–orbit coupling.", "The remaining notes are on the crystal's structure and ground state.", "Pr is calculated as trivalent, with its 4f electrons held in the core, so their moment and levels are left out. Its PAW file is pslibrary's, regenerated with an added f projector that was set by agreement with VASP.", "The ground state's values with spin–orbit coupling are our DFT code's without it, plus the changes that VASP finds in r²SCAN, since our DFT code can't add it with our PAW files that hold 4f electrons in the core."], "caution": "Some of these results are doubtful; see the notes after them.", "structure": {"cell": {"a": 7.935, "b": 11.381, "c": 3.97}, "sites": [["Pr", "4g", 0.0603, 0.3293, 0], ["Sn", "2b", 0, 0, 0.5], ["S", "2d", 0, 0.5, 0.5], ["S", "4g", 0.1811, 0.0776, 0], ["S", "4h", 0.1532, 0.8017, 0.5]], "relaxed_in": "r²SCAN", "starting_structure": "a measured one from the Crystallography Open Database"}, "values": {"infrared_active_lines": 22, "strongest_line_cm-1": null}, "ground_state": {"method": "r²SCAN", "program": "our DFT code", "energy_above_hull_meV_per_atom": 0, "magnetic_order_without_4f_moments": "none"}, "notes_on_the_results": {"notes": ["In r²SCAN the least direct gap is only 0.27 eV, under our limit of 0.3 eV, below which the response to a field may not be converged. So the spectrum's numbers are only as calculated, and none but the number of lines counts as a value.", "The Born charges, as means over directions and each element's atoms, are 4.28 for Pr, 4.54 for Sn and −2.62 for S. A line's dipole needn't follow from the mean Born charges, since their principal values run from −3.63 to −1.85 for S.", "The remaining notes are on the crystal's structure and ground state.", "The ground state's band edges weren't searched for again with spin–orbit coupling, so its gap with that may be too wide.", "In r²SCAN, a gap as narrow as this crystal's is often half the real one, or less."]}, "run_times": {"this_property": ["Our DFT code, r²SCAN DFPT Γ-point phonons, permittivity and Born charges with their ground state (16 atoms, 120 k-points, 1,600-point k-mesh for the field's response in a reduced basis): 19 min on 16 vCPUs (AMD EPYC).", "Our DFT code, r²SCAN DFPT permittivity and Born charges with their ground state (16 atoms, 432 k-points, 5,760-point k-mesh for the field's response in a reduced basis): 11 min on 32 vCPUs (AMD EPYC).", "Together these used 11 vCPU-hours."]}}